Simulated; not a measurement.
{"formula": "Ba8CoNb6O24", "space_group": "P-3m1", "property": "relaxed structure and formation energy", "method": {"name": "r²SCAN+U (U = 2.3 eV on Co)", "program": "dft", "known_error": "On oxides and halides with a U in our tests, it missed measured formation enthalpies by 0.03 eV per atom and volumes by 1% on average. Its competing phases and elements may have used any of our builds. Put on one zero, their energies agreed within 0.13 meV per atom in nine of ten, but about one magnetic run in fifty ended in another state."}, "notes": ["A learned potential took the relaxation's first steps, and DFT finished it. No distortion of lower symmetry was looked for, except any that an order of spins or orbitals brings, so the crystal may be unstable against one.", "The hull is built from a list of measured and predicted phases of these elements, in the same method. Most of those were relaxed by a learned potential and then loosely by DFT, which in a few left the potential's cell as it was.", "The energies of the metals with a U, and of O₂, F₂ and Cl₂, each have a shift that is fitted to measured formation enthalpies.", "A label such as Ba1 counts that element's sites, in the structure's order.", "The formation energy is relative to bcc Ba, Co's fitted energy, bcc Nb and O₂'s fitted energy.", "Our list of phases has no other structure of this formula, so none was compared.", "The relaxed crystal is itself among the listed phases, one from the Materials Project.", "In our tests on oxides, the gap in r²SCAN with a U missed measured ones by 0.5 eV on average, and was about as often too wide as too narrow.", "r²SCAN+U can choose the wrong magnetic order, or give one to a crystal that really has none."], "caution": "Some of these results are doubtful; see the notes after them.", "structure": {"cell": {"a": 5.801, "c": 18.928}, "sites": [["Ba", "2c", 0, 0, 0.1857], ["Ba", "2d", "1/3", "2/3", 0.0616], ["Ba", "2d", "1/3", "2/3", 0.4559], ["Ba", "2d", "1/3", "2/3", 0.6824], ["Co", "1a", 0, 0, 0], ["Nb", "2c", 0, 0, 0.3853], ["Nb", "2d", "1/3", "2/3", 0.2535], ["Nb", "2d", "1/3", "2/3", 0.8786], ["O", "6i", 0.1637, 0.8363, 0.5707], ["O", "6i", 0.1692, 0.8308, 0.3072], ["O", "6i", 0.1726, 0.8274, 0.9342], ["O", "6i", 0.4988, 0.5012, 0.1871]], "relaxed_in": "r²SCAN+U (U = 2.3 eV on Co)", "before_relaxation": {"source": "a calculated one from the Materials Project", "space_group": "P-3m1", "cell": {"a": 5.875, "c": 19.207}, "sites": [["Ba", "2c", 0, 0, 0.1859], ["Ba", "2d", "1/3", "2/3", 0.0616], ["Ba", "2d", "1/3", "2/3", 0.4558], ["Ba", "2d", "1/3", "2/3", 0.6827], ["Co", "1a", 0, 0, 0], ["Nb", "2c", 0, 0, 0.3852], ["Nb", "2d", "1/3", "2/3", 0.2531], ["Nb", "2d", "1/3", "2/3", 0.8792], ["O", "6i", 0.164, 0.836, 0.5705], ["O", "6i", 0.1688, 0.8312, 0.3071], ["O", "6i", 0.172, 0.828, 0.9349], ["O", "6i", 0.4989, 0.5011, 0.1867]]}}, "values": {"formation_energy_eV_per_atom": -3.209, "energy_above_hull_meV_per_atom": 0, "band_gap_eV": 2.56, "gap_is_direct": false, "least_direct_gap_eV": 2.88, "density_g_per_cm3": 6.32, "volume_Å3_per_atom": 14.15, "magnetic_order": "ferromagnetic", "kind_of_order_is_decided_in_this_method": false, "net_moment_μB_per_formula_unit": 3.0, "dimensions_of_bonding": 3, "is_polar": false, "nearest_neighbours_Å": {"Nb–O": 1.84, "Co–O": 2.14, "Ba–O": 2.72}, "neighbours": {"Ba1, Ba2 and Ba4": "12 O at 2.72 to 2.99 Å [BaO₁₂ cuboctahedron]", "Ba3": "12 O (3 at 2.76, 6 at 2.94 and 3 at 3.26 Å) [BaO₁₂ anticuboctahedron]", "Co": "6 O at 2.14 Å [CoO₆ octahedron]", "Nb1": "6 O (3 at 1.84 and 3 at 2.25 Å) [NbO₆ octahedron, uneven bonds, angles 82 to 101°]", "Nb2 and Nb3": "6 O at 1.93 to 2.10 Å [NbO₆ octahedron, angles 87 to 95°]", "O1": "1 Nb at 1.84 Å and 4 Ba (1 at 2.72, 1 at 2.76 and 2 at 2.94 Å)", "O2": "2 Nb at 1.94 and 2.25 Å (171° apart) and 4 Ba (1 at 2.86, 2 at 2.91 and 1 at 3.26 Å)", "O3": "1 Nb at 1.93 Å, 1 Co at 2.14 Å (Nb–O–Co 177°) and 4 Ba (1 at 2.86 and 3 at 2.90 Å)", "O4": "2 Nb at 2.08 and 2.10 Å (179° apart) and 4 Ba (3 at 2.90 and 1 at 2.99 Å)"}, "shortest_distances_of_other_pairs_Å": {"Ba–Nb": 3.46, "Ba–Co": 3.52, "Ba–Ba": 3.74}, "lowest_mixture_of_other_formulas": [{"formula": "Ba5Nb4O15", "space_group": "P-3m1", "share_of_atoms": 0.615, "formation_energy_eV_per_atom": -3.303, "structure_is_from": "the Materials Project"}, {"formula": "Ba3CoNb2O9", "space_group": "P-3m1", "share_of_atoms": 0.385, "formation_energy_eV_per_atom": -3.058, "structure_is_from": "the Materials Project"}], "energy_above_that_mixture_meV_per_atom": 0}, "notes_on_the_results": {"notes": ["Another state ties with parallel spins, which are shown by convention.", "The lowest orders that were compared lie within 1 meV per magnetic atom of each other, so in this method the crystal would order only below about 10 K, if at all, unless other pairs of spins couple more strongly.", "Through its 12 O, each Ba shares faces with 6 to 7 Ba, 0 to 3 Co and 4 to 7 Nb, and corners with 9 to 12 Ba and 0 to 3 Nb. Through its 6 O, Co shares faces with 8 Ba, and corners with 6 Nb. Through its 6 O, Nb1 shares faces with 7 Ba, and corners with 3 Ba and 3 Nb (Nb–O–Nb 171°). Through its 6 O, Nb2 shares faces with 8 Ba, and corners with 6 Nb (Nb–O–Nb 171 to 179°). Through its 6 O, Nb3 shares faces with 8 Ba, and corners with 3 Co and 3 Nb (Nb–O–Nb 179°).", "The magnetic order is undecided, since the lowest states are too close to rank with confidence.", "The gap depends on the order: in r²SCAN+U and on the same k-points, another state, with opposed spins and no net moment, has a gap that is 0.20 eV wider.", "Occupations of the d shells' natural orbitals, out of 1 for each spin, with U = 2.3 eV on Co: Co, majority 1.00 × 2, 0.99 × 3 and minority 0.99 × 2, 0.11 × 2, 0.04.", "The electrons with a U may settle in several states, and this is the lowest that a search found in this cell. The orbitals with a U have less symmetry than the starting structure, and the atoms were free to follow.", "The band gap is indirect, from L to A. Both edges of the gap belong to the minority spin. The least direct gap within one spin lies at M."]}, "run_times": {"relaxation_and_ground_state": ["The learned potential PET-OMat, first guess at the structure, which DFT may not use (39 atoms): 10 s on 4 vCPUs (Intel Xeon).", "r²SCAN+U single point (39 atoms, 36 k-points, spin-polarised): 24 s on 16 vCPUs (AMD EPYC).", "r²SCAN+U search for the lowest filling of the orbitals, 3 runs (39 atoms, 9 k-points, spin-polarised, light settings): 45 s to 12 min each on 4 vCPUs (Intel Xeon), summing to 23 min.", "r²SCAN+U single point, 16 runs (spin-polarised): from 9 s (39 atoms, 16 k-points, light settings) to 73 s (78 atoms, 8 k-points, light settings) on 16 vCPUs, summing to 8.3 min.", "r²SCAN+U single point (39 atoms, 12 k-points, light settings): 17 s on 4 vCPUs (Intel Xeon).", "r²SCAN+U relaxation, 6 runs (spin-polarised): from 38 s (39 atoms, 80 k-points, 2 steps) to 2.2 min (78 atoms, 40 k-points, 2 steps) on 16 vCPUs, summing to 8.2 min.", "r²SCAN+U single point with band energies, 3 runs (39 atoms, 80 k-points, spin-polarised): from 45 s (bands at 46 k-points) to 2.6 min (bands at 32 k-points) on 16 vCPUs, summing to 4.7 min.", "Together these used 7.3 vCPU-hours."]}}